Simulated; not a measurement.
{"formula": "LaFe2Al5", "space_group": "Immm", "property": "magnetic moments under pressure", "method": {"name": "r²SCAN, from cells of slightly less and more volume with the shape and atoms relaxed, at 0 K", "program": "dft", "known_error": "In our tests of r²SCAN on three strongly magnetic metals, the net moment's fall with pressure was within 12% of the measured one in two of them, but three times too small in YFe₂, and in 29 crystals whose d ln m/d ln V was 1 or more, another meta-GGA found no magnetic order in half, and typically differed by a factor of two in the rest."}, "notes": ["The remaining notes are on the crystal's structure and ground state.", "r²SCAN puts the magnetic metals Cr, Fe and Co too low in energy beside many of their compounds, so one that has been made can seem unstable, most of all where that element is among its competing phases.", "r²SCAN can give a metal moments that are too large, or that the real one lacks, and can choose the wrong order."], "values": {"log_moment_slope_with_log_volume": 1.03, "hydrostatic_bulk_modulus_GPa": 83.7}, "structure": {"cell": {"a": 3.964, "b": 7.291, "c": 9.743}, "sites": [["La", "2a", 0, 0, 0], ["Fe", "4j", 0.5, 0, 0.2583], ["Al", "2d", 0.5, 0, 0.5], ["Al", "8l", 0, 0.1869, 0.3404]], "relaxed_in": "r²SCAN", "starting_structure": "a calculated one from the Alexandria database"}, "ground_state": {"method": "r²SCAN", "program": "dft", "energy_above_hull_meV_per_atom": 83, "magnetic_order": "antiferromagnetic"}, "notes_on_the_results": {"notes": ["With 2% less and more volume (steps of 0.02 in ln V), and the shape and atoms relaxed, in the same magnetic order, the pressure changes by +1.74 and −1.61 GPa, which is a bulk modulus of 83.7 GPa. Each 1% of volume changes a by 0.38%, b by 0.21% and c by 0.41%.", "The integral of the spin density's size, which is 0.68 μB per atom, changes by −2.11% when squeezed and by +2.03% when stretched, so d ln m/d ln V is 1.03."]}, "run_times": {"this_property": ["r²SCAN relaxation in a fixed cell, 8 runs (16 atoms, 320 k-points, spin-polarised): from 21 s (4 steps) to 56 s (3 steps) on 16 vCPUs, summing to 4.7 min."]}}